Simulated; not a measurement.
{"formula": "CsNi(SeO4)2", "space_group": "R-3", "property": "magnetic ground state among collinear orders", "method": {"name": "r²SCAN+U (U = 2.4 eV on Ni)", "program": "dft", "known_error": "On oxides and halides with a U in our tests, it told rightly whether a magnet has a net moment or is an antiferromagnet in 158 of 184, missed measured ordered moments by 0.3 μB on average, and gave an order to 10 of 11 that really have none. Its competing phases and elements may have used any of our builds. Put on one zero, their energies agreed within 0.13 meV per atom in nine of ten, but about one magnetic run in fifty ended in another state."}, "notes": ["The moments are spins alone, and a site's is that within a sphere whose radius is about 0.4 of its atom's shortest bond.", "A label such as O2 counts that element's sites, in the structure's order.", "In our tests on oxides, the gap in r²SCAN with a U missed measured ones by 0.5 eV on average, and was about as often too wide as too narrow.", "The nearest spins form triangles, whose three spins can't all be opposed. So a non-collinear order, which this search leaves out, may be lower."], "caution": "Some of these results are doubtful; see the notes after them.", "values": {"magnetic_order": "antiferromagnetic", "kind_of_order_is_decided_in_this_method": false, "net_moment_μB_per_formula_unit": 0.0, "site_moments_μB": {"Ni": [1.11, -1.11], "O2": [0.05, -0.05]}, "list_of_orders_from_another_structure_or_filling": [{"order": "the ground state's order (spins opposed in all of the Ni–Ni pairs at 4.83 Å, all at 4.90 Å and none at 9.53 Å)", "energy_meV_per_magnetic_atom": -0.8}, {"order": "spins opposed in all of the Ni–Ni pairs at 4.83 Å, all at 4.90 Å and all at 9.53 Å", "energy_meV_per_magnetic_atom": -0.8}, {"order": "spins opposed in none of the Ni–Ni pairs at 4.83 Å, all at 4.90 Å and none at 9.53 Å", "energy_meV_per_magnetic_atom": -0.1}, {"order": "parallel spins", "energy_meV_per_magnetic_atom": 0}]}, "structure": {"cell": {"a": 4.912, "c": 27.463}, "sites": [["Cs", "3a", 0, 0, 0], ["Ni", "3b", 0, 0, 0.5], ["Se", "6c", 0, 0, 0.2272], ["O", "6c", 0, 0, 0.2862], ["O", "18f", 0.0013, 0.3577, 0.1243]], "relaxed_in": "r²SCAN+U (U = 2.4 eV on Ni)", "starting_structure": "a calculated one from the Alexandria database"}, "ground_state": {"method": "r²SCAN+U", "program": "dft", "energy_above_hull_meV_per_atom": 57}, "notes_on_the_results": {"notes": ["By their coarse meshes of k-points, the list's energies can be several meV off.", "The runs in the list of orders had another structure, spin state or filling of the orbitals than the ground state, so their energies don't measure the coupling of its spins.", "The lowest orders that were compared lie within 1 meV per magnetic atom of each other, so in this method the crystal would order only below about 10 K, if at all, unless other pairs of spins couple more strongly.", "The magnetic order is undecided, since the lowest states are too close to rank with confidence. One of them has a net moment of 1.0 μB per formula unit, and the values are for another. Spins are opposed in 2/3 of the Ni–Ni pairs at 4.91 Å. The spins form alternating (101) layers, 4.2 Å apart.", "This is the lowest state found from 14 collinear starts. The list's distances and energies, per Ni, are from rougher runs with fewer k-points, on one structure close to the final one. With the two compared states relaxed and with the full k-points, this state lies 0.8 meV per Ni below parallel spins. In the rougher runs, an opposed order at +0.6 meV per Ni has a gap in r²SCAN+U that is 0.12 eV wider than parallel spins'. The list leaves out further states, from 0.0 up.", "Parallel spins gain 127 meV per Ni on leaving the crystal's symmetry, under which the electrons share a degenerate level's orbitals equally. That comes from filling some of those orbitals rather than others, together with the distortion, and mostly from the filling if the atoms hardly move. The comparison of the orders allows for it.", "A distortion to a lower symmetry strains the crystal by up to 2.5% and shifts atoms by up to 0.10 Å, which is averaged out in the structure that is given. Before that averaging, Ni has 6 O (4 at 1.90 and 2 at 2.09 Å).", "The electrons with a U may settle in several states, and this is the lowest that a search found in this cell. A run that starts from free atoms' orbitals, with high parallel spins, ends instead in another insulating state with moments of 2.1 μB. That lies 9 meV per atom above the lowest state that a search of the orbitals finds, with both on a starting guess that a learned potential had relaxed and DFT hadn't."]}}